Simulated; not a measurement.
{"step": "SiH3CH3* → SiH2CH3* + H*", "covered_by": "Cl*, 7 in the cell, or 7.2 a nm²", "face": "CsCl-type RuSi(110)", "about": "Part of a network of reactions for the thermal atomic layer deposition of RuSi on itself. The slab was cut from the crystal at rev-vdW-DF2's lattice (a = 2.931 Å), and is 6.3 Å thick, with its lowest 50% of atoms held and Ru and Si outermost. In rev-vdW-DF2 it had the lowest surface energy of 8 endings of 5 low-index faces that aren't polar, each in its smallest cell, at chemical potentials midway between those of the film's equilibria with its two neighbouring solids. In rev-vdW-DF2's tests of this slab with Cl, CO and an adatom, a finer k-mesh than the energies' moved an energy of adsorption by up to 0.03 eV (1.5%), a wider cell (where the site was the same) by 0.02 eV (1.1%), and more held layers by 0.04 eV (2.2%), where the percentages are of those energies' mean size. The film is taken to be this form of the crystal, though it may grow in another, or be amorphous.", "method": "Plane-wave PAW DFT in our DFT code. rev-vdW-DF2 made the structures and vibrations, from starts that learned potentials proposed, and r²SCAN+rVV10, optB88-vdW and RPBE are single points on those structures. optB88-vdW is close kin to rev-vdW-DF2, so their agreement shows little. RPBE has no dispersion, so it binds large fragments too weakly, to the slab and to each other. A star marks what is adsorbed. Energies are electronic, with no zero-point energy unless they say so. PET-MAD ran with D3 dispersion. The slab is Ru32Si32, with its lowest 32 atoms held, in a cell of 0.97 nm² by 22.5 Å, with a dipole correction. Its k-mesh is 2×2 shifted for structures and 3×3 for energies, which are extrapolated from a Gaussian smearing of 0.2 eV. Each energy had a search for lower electronic states. rev-vdW-DF2's also tested for a magnet, and the other methods have spin only where it found one. In a bond or a structure the slab's atoms are marked (s) and the layer's (l), and z is from the slab's highest atom under the layer alone. Atoms count as bonded within 1.22 times the sum of their covalent radii plus 0.1 Å, and hollows of different stacking aren't told apart. Wavenumbers are with the slab held still, so by the reduced mass the stretch of a bond to one of its atoms is too low, by up to about half where that atom is much the lighter. The layer is held still too, so the stretch of a heavy atom's bond to one of its light atoms can be several times too low. The layer's copies are spectators, and whatever the equation names is added to them. Every structure has that same count, which stay whole on the slab but are arranged anew, and its energy is taken against the layer alone, as its own search arranged it, which needn't be the lowest way. What is added can squeeze the spectators into the rest of a small cell, which can cost more than on a wide face at this coverage. Only a metal atom that is added, bare or in a complex, may bond to spectators, and not if one of its ligands is their like. Any other bond to one counts as another species, and so as another step. Whether such a layer would form, or last at a process's temperature, isn't tested here. Each reactant and product is at its lowest found, in a cell of its own with the whole layer. But SiH3CH3* was sought by landing the free molecule, so a lower form may lie behind a barrier. A path may pass through such a form, and the values still count from the given one.", "the_layer_alone_in_rev-vdW-DF2": {"copies_by_their_bonds": {"Cl to 1 Ru and 1 Si": 4, "Cl to 1 Ru": 1, "Cl to 2 Ru and 1 Si": 1, "Cl to 1 Si": 1}}, "search": "The learned potential PET-MAD began 18 scans and 40 guesses with the bonds half made, tried tops in 32 further arrangements of the spectators, and refined the lowest. DFT tried 3 of its lowest paths, and a lower one may exist. Moves between sites, of the spectators too, are taken to be faster than the step.", "known_errors": ["Against 15 barriers of small molecules on Ru, Rh, Ir and NiAl, derived from measurements (three are those of functionals that match molecular beams, one of them RPBE), the mean absolute error was 0.41 eV (46% of the mean size) in rev-vdW-DF2, 0.50 (55%) in r²SCAN+rVV10, 0.35 (39%) in optB88-vdW and 0.16 (18%) in RPBE. On average rev-vdW-DF2 put the 7 from the gas 0.56 eV (77%) too low, the 5 splittings on the surface 0.29 eV (31%) too low and the 3 recombinations 0.28 eV (22%) too high. In rev-vdW-DF2, 29 differences between them of over 0.2 eV (0.87 on average) were 58% off, and 86% had the right sign. So rev-vdW-DF2 missed our pass mark (0.2 eV and 25%, with differences under 50% off and 85% right in sign). RPBE met it. Trends between faces are barely tested. No measured case had a halogen, a precursor or a large ligand, or was on Mo or a silicide.", "That check is of clean faces. Among spectators only two values were checked, water's binding among O on Ru and CO's barrier to burning among O on Rh (with 0.44 of a layer, against the measured 0.5), and the mean absolute error was 0.18 eV (20% of the mean size) in rev-vdW-DF2, 0.33 (37%) in r²SCAN+rVV10, 0.18 (21%) in optB88-vdW and 0.27 (30%) in RPBE. These are too few for a pass.", "A lower arrangement may exist. A fragment that is no step's reactant has seldom had such a start.", "Of 161 random states and tops on covered faces, a search twice as long from another seed found one lower by over 0.1 eV for 29 (18%), by 1.12 eV at most, and only a higher one for 25. It found one for 1 of the 2 that had none.", "In 14 random cases with no spin in the narrower cells, VASP's r²SCAN+rVV10 gave the saddles' heights over their two ends within 0.008 eV of this program's on average (1.0% of their mean size), and 0.04 eV at worst."], "outcome": "The top is a saddle that was converged on DFT's forces, with a negative curvature along its mode. DFT relaxations from its two sides gave the structures before and after it. Those could stop at 0.05 eV/Å, so either may be a shelf and no true minimum.", "top_above_the_reactants_eV": {"covered": {"rev-vdW-DF2": 0.55, "r²SCAN+rVV10": 0.65, "optB88-vdW": 0.47, "RPBE": 0.45, "range": "0.20 eV, 38% of their mean size (0.18 eV without RPBE)"}, "clean": {"rev-vdW-DF2": 0.36, "r²SCAN+rVV10": 0.45, "optB88-vdW": 0.36, "RPBE": 0.4}}, "top_above_the_free_molecule_eV": {"covered": {"rev-vdW-DF2": -0.46, "r²SCAN+rVV10": -0.41, "optB88-vdW": -0.42, "RPBE": 0.72, "range": "1.18 eV, 235% of their mean size (0.05 eV without RPBE)", "signs": "differ, but only by RPBE's"}, "clean": {"rev-vdW-DF2": -1.29, "r²SCAN+rVV10": -1.41, "optB88-vdW": -1.11, "RPBE": -0.48}}, "top_above_the_products_eV": {"covered": {"rev-vdW-DF2": 0.45, "r²SCAN+rVV10": 0.68, "optB88-vdW": 0.35, "RPBE": 0.36, "range": "0.33 eV, 72% of their mean size (0.33 eV without RPBE)"}, "clean": {"rev-vdW-DF2": 0.34, "r²SCAN+rVV10": 0.38, "optB88-vdW": 0.37, "RPBE": 0.36}}, "reaction_energy_eV": {"covered": {"rev-vdW-DF2": 0.1, "r²SCAN+rVV10": -0.03, "optB88-vdW": 0.11, "RPBE": 0.09, "range": "0.14 eV, of values near zero (0.14 eV without RPBE)", "signs": "too near zero to tell"}, "clean": {"rev-vdW-DF2": 0.02, "r²SCAN+rVV10": 0.06, "optB88-vdW": -0.01, "RPBE": 0.04}}, "rise_of_the_top_from_the_clean_face_eV": {"rev-vdW-DF2": 0.83, "r²SCAN+rVV10": 1.0, "optB88-vdW": 0.68, "RPBE": 1.2, "range": "0.52 eV, 56% of their mean size (0.32 eV without RPBE)", "signs": "agree"}, "entrance": "PET-MAD pressed the molecule through the layer onto the slab and lifted it off in several ways, and DFT relaxed only the highest point of the lowest one or two, with the height of its centre held and springs that keep its bonds from stretching far, which can raise it. A point whose layer then moved by over 0.8 Å is passed over, so the easiest way in may be lower. It lay 1.9 Å from the slab, and at -0.36 eV against the free molecule in rev-vdW-DF2. So no clear barrier over the gas was seen, but the potential may hide one further in. The layer moved by up to 0.7 Å in that relaxation, so a point further in may lie higher.", "rates": {"about": "By transition-state theory, at kT/h over the highest in free energy of the top and the two sides, with no tunnelling, diffusion or count of equivalent paths. Where two fragments meet, a constant is per site, and is to be multiplied by both coverages. The adsorbate's atoms vibrate harmonically on a rigid slab, with imaginary modes and those under 50 cm⁻¹ raised to that, which understates the entropy of what is loosely bound. They leave out the layer's own vibrations and the entropy of its arrangements.", "°C": [200, 300, 400], "forward": {"rev-vdW-DF2_zero_point_change_to_the_top_eV": -0.07, "rev-vdW-DF2_prefactor_over_the_top_at_300_°C_per_s": "7.4e+12", "log10_rate_constant_per_s": {"rev-vdW-DF2": [7.7, 8.6, 9.3], "r²SCAN+rVV10": [6.6, 7.7, 8.5], "optB88-vdW": [8.6, 9.4, 9.9], "RPBE": [8.7, 9.5, 10.1], "range": [2.1, 1.8, 1.6], "range_without_RPBE": [2.0, 1.7, 1.4]}}, "backward": {"rev-vdW-DF2_zero_point_change_to_the_top_eV": -0.03, "rev-vdW-DF2_prefactor_over_the_top_at_300_°C_per_s": "9.7e+12", "log10_rate_constant_per_s": {"rev-vdW-DF2": [8.5, 9.3, 9.9], "r²SCAN+rVV10": [6.0, 7.3, 8.2], "optB88-vdW": [9.5, 10.2, 10.6], "RPBE": [9.4, 10.1, 10.6], "range": [3.5, 2.9, 2.4], "range_without_RPBE": [3.5, 2.9, 2.4]}}, "from_the_gas": {"about": "Of an ideal gas that is trapped at every collision, and then either leaves or takes this step, on 15 sites a nm². It assumes a free way to where the path begins, which may be a ready hole in the layer, so the real chance may be orders of magnitude lower.", "collisions_per_site_and_s_at_10_Pa": [12000.0, 11000.0, 10000.0], "log10_chance_per_collision_if_the_way_in_is_free": {"rev-vdW-DF2": [-0.1, -0.4, -0.7], "r²SCAN+rVV10": [-0.3, -0.7, -1.1], "optB88-vdW": [-0.2, -0.6, -1.0], "RPBE": [-11.9, -10.5, -9.5], "range": [11.8, 10.1, 8.8], "range_without_RPBE": [0.2, 0.3, 0.4]}}}, "in_rev-vdW-DF2": {"apart": {"SiH3CH3*": "Si to 2 Ru; H to 1 Ru (×2)", "SiH2CH3*": "Si to 2 Ru and 1 Si; H to 1 Ru", "H*": "H to 1 Ru and 1 Si"}, "along_the_path": {"before": {"eV_against_the_top_on_the_structures_mesh": -0.51, "parting_Si5–H6_Å": 1.75, "bonded": "Si to 2 Ru and 1 Si; H to 1 Ru (×2)"}, "top": {"eV_against_the_top_on_the_structures_mesh": 0.0, "parting_Si5–H6_Å": 3.19, "bonded": "Si to 2 Ru and 1 Si; H to 1 Ru (×2)"}, "after": {"eV_against_the_top_on_the_structures_mesh": -0.53, "parting_Si5–H6_Å": 4.37, "bonded": "Si to 2 Ru and 1 Si; H to 1 Ru (×2)"}}, "at_the_top": {"bonds_to_the_slab_Å": {"Si5–Ru(s)": [2.46, 2.62], "Si5–Si(s)": [2.86], "H6–Ru(s)": [1.68], "H8–Ru(s)": [1.73]}, "own_bonds_Å": {"C1–H2": 1.1, "C1–H3": 1.1, "C1–H4": 1.09, "C1–Si5": 1.88, "Si5–H7": 1.49, "Si5–H8": 1.69}, "bader_charge_e": 0.19, "bader_charges_e": {"C1": -0.71, "H2": 0.04, "H3": 0.04, "H4": 0.04, "Si5": 1.98, "H6": -0.12, "H7": -0.64, "H8": -0.45}, "work_function_eV": {"the_layer_alone": 5.92, "with_it": 5.71}, "wavenumbers_cm-1": "647i 87 162 185 211 263 269 444 508 652 693 723 750 903 1220 1241 1387 1389 1580 1651 2152 2944 3021 3068", "to_the_nearest_spectators_Å": ["H6–Cl(l) 2.64", "H8–Cl(l) 2.93", "H4–Cl(l) 3.37"], "structure_Å": "C1 0.00 0.00 2.96; H2 -0.74 -0.51 3.60; H3 0.40 0.87 3.50; H4 0.82 -0.69 2.74; Si5 -0.90 0.67 1.45; H6 -2.45 -2.00 0.65; H7 -2.02 1.49 2.00; H8 0.19 1.91 1.10; Si(s) -2.37 1.80 -0.72; Ru(s) -1.47 -0.55 -0.60; Ru(s) 0.18 1.83 -0.63; Ru(s) -3.13 -2.83 -0.64; Cl(l) -0.64 -3.10 2.23; Cl(l) 1.87 4.21 1.78; Cl(l) 3.22 -2.74 1.54"}}, "notes": ["In RPBE the reactant lies above the free molecule at this structure, so barriers and rates from that state mean little there."], "doubts": ["Some of these results are doubtful; see the notes after them."], "notes_on_the_results": {"doubts": ["On PET-MAD 20 of 40 starts of SiH3CH3* on the clean face broke up, so it may split as it lands. Its state is only the lowest that stayed whole.", "SiH2CH3*, with the layer, moves an atom of the slab by about 0.82 Å, so it doesn't simply lie on the face as that was cut.", "The top, with the layer, moves an atom of the slab by about 0.76 Å, so it doesn't simply lie on the face as that was cut."]}, "run_times": ["a search for a fragment's layers with the learned potential PET-MAD (80 atoms): 1,948 s on 16 vCPUs (AMD EPYC).", "anneals by molecular dynamics, and relaxations with a learned potential, and not DFT (71 atoms): 162 s on one shared H100.", "relaxations with a learned potential, and not DFT (71 atoms): 2 s on one shared H100.", "rev-vdW-DF2 relaxation of a slab in our DFT code, 5 runs (71 atoms): 44 to 118 s each on 16 vCPUs (AMD EPYC).", "rev-vdW-DF2 single point on a slab in our DFT code, with a search for lower electronic states, 3 runs (71 to 79 atoms): 15 to 210 s each on 16 vCPUs (AMD EPYC).", "a search for a fragment's poses with the learned potential PET-MAD (72 atoms): 350 s on 16 vCPUs (AMD EPYC).", "a search for a step's saddles with the learned potential PET-MAD, 2 runs (72 to 79 atoms): 666 to 973 s each on 16 vCPUs (AMD EPYC, Intel Xeon).", "a search for a fragment's poses among spectators with the learned potential PET-MAD (79 atoms): 933 s on 16 vCPUs (AMD EPYC).", "rev-vdW-DF2 search for a saddle and its ends in our DFT code, with the learned potential PET-MAD choosing the steps (79 atoms): 1,694 s on 16 vCPUs (Intel Xeon).", "r²SCAN+rVV10 single point on a slab in our DFT code, with a search for lower electronic states, 2 runs (71 to 79 atoms): 106 to 161 s each on 16 vCPUs (AMD EPYC, Intel Xeon).", "optB88-vdW single point on a slab in our DFT code, with a search for lower electronic states, 2 runs (71 to 79 atoms): 42 to 58 s each on 16 vCPUs (AMD EPYC, Intel Xeon).", "RPBE single point on a slab in our DFT code, with a search for lower electronic states, 2 runs (71 to 79 atoms): 32 to 49 s each on 16 vCPUs (AMD EPYC, Intel Xeon).", "rev-vdW-DF2 force constants of an adsorbate by finite differences in our DFT code, 2 runs (79 atoms): 224 to 361 s each on 16 vCPUs (AMD EPYC, Intel Xeon)."]}